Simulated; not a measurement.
{"formula": "K2GdF5", "space_group": "Pnma", "property": "phonon spectrum", "method": {"name": "harmonic phonons by finite displacements in r²SCAN", "program": "The DFT code for the forces and phonopy 4.13 for the interpolation, with our own scripts for the force constants and sums", "known_error": "In our tests of r²SCAN on magnetic insulators, mostly with a U, the highest optical frequency at Γ, without any longitudinal shift, was typically 1% from the measured one and at worst 35% (17 crystals), and the entropy, which lacks the spins' part, up to 22% too low (4)."}, "notes": ["The force constants are from frozen waves at 8 distinct wavevectors, on a superlattice that is at least 13 Å across.", "The LO–TO splitting is from Born charges and ε∞ found by perturbation theory with PBEsol, on the crystal as relaxed in PBEsol, so the longitudinal modes and the highest frequency are less sure than the rest.", "The optical frequencies at Γ are without the shift of the longitudinal modes.", "The sums over the modes are given whether or not the crystal survives to each temperature, and leave out anharmonicity, thermal expansion and the spins' part.", "An instability between the calculated wavevectors could be missed, as could a weak one to a uniform strain.", "The Debye temperature is that of a Debye spectrum with the same mean frequency, and can lie far from the usual one, which rests on the sound waves.", "The dispersion's lines are in the reciprocal axes of the conventional cell, and run from Γ up to the wave that doubles the primitive cell. A point with * is interpolated, which is least sure for the lowest branches, and can make a real mode imaginary. At ζ = 0 the longitudinal modes have their shift for that direction. Only the lowest and the highest modes are listed, and … stands for the rest.", "Wavevectors q are in the reciprocal axes of the conventional cell.", "The remaining notes are on the crystal's structure and ground state.", "The gap of a halide in r²SCAN is typically 25 to 35% too narrow, by our tests.", "r²SCAN can choose the wrong magnetic order, or give one to a crystal that really has none."], "caution": "The crystal's structure or ground state is in some doubt; see the notes after the results.", "structure": {"cell": {"a": 10.749, "b": 7.357, "c": 6.59}, "sites": [["K", "8d", 0.1711, 0.0035, 0.0341], ["Gd", "4c", 0.0034, 0.25, 0.5665], ["F", "4c", 0.0111, 0.25, 0.9037], ["F", "4c", 0.17, 0.25, 0.3652], ["F", "4c", 0.303, 0.25, 0.8344], ["F", "8d", 0.079, 0.5343, 0.6493]], "relaxed_in": "r²SCAN", "starting_structure": "a calculated one from the Materials Project"}, "values": {"has_imaginary_modes": false, "highest_frequency_cm-1": 443, "optical_frequencies_at_gamma_cm-1": [54, 56, 61, 67, 68, 71, 72, 78, 94, 94, 102, 103, 104, 106, 108, 111, 117, 120, 122, 124, 124, 125, 126, 129, 134, 136, 137, 137, 138, 144, 144, 152, 152, 156, 156, 161, 165, 165, 167, 168, 172, 176, 179, 185, 185, 187, 191, 192, 193, 193, 198, 205, 210, 211, 217, 217, 221, 231, 233, 247, 248, 253, 255, 258, 261, 266, 270, 280, 291, 291, 307, 310, 310, 313, 314, 319, 324, 331, 334, 334, 341, 344, 348, 348, 349, 352, 357, 358, 396, 412, 422, 438, 442], "highest_longitudinal_frequency_at_gamma_cm-1": 443, "frequencies_at_zone_boundary_cm-1": {"q = (1/2, 0, 0)": [31, 31, 35, 35, 51, 51, 70, 70, 77, 77, 89, 89, 100, 100, 102, 102, 106, 106, 108, 108, 119, 119, 119, 119, 130, 130, 134, 134, 137, 137, 137, 137, 143, 143, 158, 158, 160, 160, 161, 161, 166, 166, 172, 172, 173, 173, 187, 187, 189, 189, 191, 191, 200, 200, 211, 211, 212, 212, 226, 226, 230, 230, 248, 248, 255, 255, 264, 264, 264, 264, 291, 291, 298, 298, 310, 310, 314, 314, 327, 327, 337, 337, 342, 342, 347, 347, 349, 349, 355, 355, 405, 405, 421, 421, 440, 440], "q = (0, 0, 1/2)": [43, 43, 52, 52, 66, 66, 73, 73, 79, 79, 81, 81, 90, 90, 95, 95, 107, 107, 115, 115, 119, 119, 121, 121, 122, 122, 127, 127, 135, 135, 138, 138, 140, 140, 153, 153, 156, 156, 162, 162, 166, 166, 176, 176, 177, 177, 178, 178, 190, 190, 191, 191, 203, 203, 209, 209, 209, 209, 220, 220, 228, 228, 244, 244, 245, 245, 264, 264, 273, 273, 288, 288, 302, 302, 313, 313, 316, 316, 322, 322, 328, 328, 337, 337, 350, 350, 358, 358, 368, 368, 401, 401, 424, 424, 442, 442], "q = (1/2, 0, 1/2)": [49, 49, 53, 53, 69, 69, 73, 73, 76, 76, 77, 77, 92, 92, 102, 102, 106, 106, 110, 110, 116, 116, 118, 118, 127, 127, 128, 128, 133, 133, 142, 142, 144, 144, 151, 151, 152, 152, 155, 155, 170, 170, 175, 175, 177, 177, 183, 183, 186, 186, 191, 191, 204, 204, 205, 205, 208, 208, 220, 220, 230, 230, 241, 241, 248, 248, 272, 272, 274, 274, 280, 280, 302, 302, 314, 314, 314, 314, 327, 327, 331, 331, 337, 337, 348, 348, 350, 350, 367, 367, 405, 405, 423, 423, 442, 442], "q = (1/2, 1/2, 0)": [51, 51, 51, 51, 62, 62, 62, 62, 89, 89, 89, 89, 106, 106, 106, 106, 114, 114, 114, 114, 121, 121, 121, 121, 128, 128, 128, 128, 139, 139, 139, 139, 145, 145, 145, 145, 157, 157, 157, 157, 172, 172, 172, 172, 176, 176, 176, 176, 187, 187, 187, 187, 200, 200, 200, 200, 216, 216, 216, 216, 245, 245, 245, 245, 257, 257, 257, 257, 283, 283, 283, 283, 308, 308, 308, 308, 325, 325, 325, 325, 340, 340, 340, 340, 346, 346, 346, 346, 374, 374, 374, 374, 435, 435, 435, 435], "q = (0, 1/2, 0)": [52, 52, 54, 54, 59, 59, 68, 68, 77, 77, 97, 97, 100, 100, 103, 103, 112, 112, 117, 117, 119, 119, 121, 121, 128, 128, 132, 132, 139, 139, 142, 142, 148, 148, 150, 150, 153, 153, 154, 154, 165, 165, 175, 175, 178, 178, 178, 178, 180, 180, 187, 187, 201, 201, 202, 202, 217, 217, 221, 221, 242, 242, 248, 248, 256, 256, 258, 258, 277, 277, 284, 284, 302, 302, 312, 312, 322, 322, 328, 328, 338, 338, 346, 346, 347, 347, 348, 348, 364, 364, 379, 379, 433, 433, 437, 437], "q = (0, 1/2, 1/2)": [57, 57, 59, 59, 62, 62, 68, 68, 91, 91, 92, 92, 97, 97, 107, 107, 111, 111, 114, 114, 115, 115, 119, 119, 120, 120, 122, 122, 133, 133, 138, 138, 149, 149, 151, 151, 160, 160, 161, 161, 168, 168, 170, 170, 173, 173, 178, 178, 184, 184, 193, 193, 200, 200, 202, 202, 213, 213, 213, 213, 236, 236, 243, 243, 249, 249, 255, 255, 279, 279, 282, 282, 311, 311, 312, 312, 322, 322, 322, 322, 336, 336, 337, 337, 349, 349, 356, 356, 368, 368, 386, 386, 436, 436, 438, 438], "q = (1/2, 1/2, 1/2)": [57, 57, 57, 57, 68, 68, 68, 68, 92, 92, 92, 92, 100, 100, 100, 100, 108, 108, 108, 108, 117, 117, 117, 117, 127, 127, 127, 127, 134, 134, 134, 134, 150, 150, 150, 150, 159, 159, 159, 159, 171, 171, 171, 171, 176, 176, 176, 176, 187, 187, 187, 187, 203, 203, 203, 203, 210, 210, 210, 210, 240, 240, 240, 240, 252, 252, 252, 252, 280, 280, 280, 280, 310, 310, 310, 310, 323, 323, 323, 323, 337, 337, 337, 337, 351, 351, 351, 351, 379, 379, 379, 379, 437, 437, 437, 437]}, "dispersion_cm-1": {"(ζ, 0, 0)": {"ζ = 0": [0, 0, 0, 55, 56, 61, 67, 68, 71, 72, 78, 94, 94, 102, 103, 104, 106, "…", 412, 417, 422, 438, 442], "ζ = 1/4*": [16, 18, 28, 46, 49, 60, 69, 71, 71, 77, 83, 93, 94, 102, 103, "…", 410, 419, 422, 438, 442], "ζ = 1/2": [31, 31, 35, 35, 51, 51, 70, 70, 77, 77, 89, 89, 100, 100, 102, 102, 106, 106, 108, 108, 119, 119, 119, 119, 130, 130, 134, 134, 137, 137, "…", 349, 349, 355, 355, 405, 405, 421, 421, 440, 440]}, "(0, ζ, 0)": {"ζ = 0": [0, 0, 0, 54, 56, 61, 67, 68, 71, 72, 78, 94, 94, 102, 103, 104, 106, "…", 411, 412, 422, 438, 442], "ζ = 1/4*": [27, 28, 52, 58, 59, 63, 68, 71, 71, 77, 83, 87, 91, 96, 105, "…", 395, 425, 427, 437, 442], "ζ = 1/2": [52, 52, 54, 54, 59, 59, 68, 68, 77, 77, 97, 97, 100, 100, 103, 103, 112, 112, 117, 117, 119, 119, 121, 121, 128, 128, 132, 132, 139, 139, "…", 348, 348, 364, 364, 379, 379, 433, 433, 437, 437]}, "(0, 0, ζ)": {"ζ = 0": [0, 0, 0, 54, 56, 62, 67, 68, 71, 72, 78, 94, 94, 102, 103, 104, 106, "…", 412, 422, 425, 438, 443], "ζ = 1/4*": [25, 30, 45, 56, 58, 58, 69, 71, 74, 77, 77, 88, 89, 98, 98, "…", 411, 423, 424, 439, 443], "ζ = 1/2": [43, 43, 52, 52, 66, 66, 73, 73, 79, 79, 81, 81, 90, 90, 95, 95, 107, 107, 115, 115, 119, 119, 121, 121, 122, 122, 127, 127, 135, 135, "…", 358, 358, 368, 368, 401, 401, 424, 424, 442, 442]}}, "density_of_states": {"bin_width_cm-1": 25, "percent_of_modes": [0, 2, 7, 6, 11, 10, 10, 9, 8, 5, 4, 4, 7, 7, 4, 2, 1, 3]}, "mean_frequency_cm-1": 207, "mean_frequency_by_element_cm-1": {"K": 137, "Gd": 142, "F": 248}, "debye_temperature_of_the_mean_frequency_K": 396, "widest_gap_cm-1": 0, "zero_point_energy_meV_per_atom": 38.4, "vibrational_free_energy_meV_per_atom": {"50 K": 38, "100 K": 35, "200 K": 19, "298 K": -7, "600 K": -129, "1000 K": -350}, "vibrational_entropy_J_per_K_mol_atoms": {"50 K": 2.8, "100 K": 9.4, "200 K": 21.2, "298 K": 29.9, "600 K": 46.4, "1000 K": 58.9}, "isochoric_heat_capacity_J_per_K_mol_atoms": {"50 K": 5.8, "100 K": 13.4, "200 K": 20.4, "298 K": 22.6, "600 K": 24.3, "1000 K": 24.7}, "isochoric_specific_heat_at_298_K_J_per_g_K": 0.548, "mean_on_site_force_constant_N_per_m": {"K": 48, "Gd": 282, "F": 80}, "rms_displacement_along_one_axis_at_298_K_Å": {"K": 0.126, "Gd": 0.092, "F": 0.126}, "rms_displacement_along_one_axis_at_0_K_Å": {"K": 0.06, "Gd": 0.035, "F": 0.068}, "rms_displacement_by_axis_at_298_K_Å": {"K": {"a": 0.121, "b": 0.126, "c": 0.131}, "Gd": {"a": 0.101, "b": 0.078, "c": 0.095}, "F": {"a": 0.131, "b": 0.121, "c": 0.125}}}, "ground_state": {"method": "r²SCAN", "program": "dft", "energy_above_hull_meV_per_atom": 0, "magnetic_order": "antiferromagnetic", "kind_of_order_is_decided_in_this_method": false}, "notes_on_the_results": {"notes": ["The zone's boundary is listed only where a wave doubles the cell. The softest mode there has 49% of its kinetic energy on Gd, 28% on F and 23% on K, and moves the atoms mostly along c.", "The spectrum has no gap wider than 6 cm⁻¹.", "The forces are those of its calculated antiferromagnetic order at 0 K.", "The remaining notes are on the crystal's structure and ground state.", "The magnetic order is undecided, since the lowest states are too close to rank with confidence."]}, "run_times": {"this_property": ["r²SCAN single point, 121 runs (spin-polarised): from 31 s (32 atoms, 32 k-points) to 1.9 min (64 atoms, 16 k-points) on 16 vCPUs (AMD EPYC), summing to 2.4 h.", "PBEsol single point (32 atoms, 24 k-points, spin-polarised): 49 s on 4 vCPUs (AMD EPYC).", "PBEsol single point (32 atoms, 90 k-points, spin-polarised): 37 s on 16 vCPUs (AMD EPYC).", "PBEsol relaxation (32 atoms, 24 k-points, spin-polarised, 4 steps): 27 s on 16 vCPUs (AMD EPYC).", "PBEsol single point with band energies, 2 runs (32 atoms, 90 k-points, spin-polarised): 53 s (bands at 30 k-points) and 68 s (bands at 46 k-points) on 16 vCPUs (AMD EPYC).", "PBEsol DFPT permittivity and Born charges with their ground state (32 atoms, 24 k-points, further k-points of its own for the field's response, spin-polarised): 97 s on 16 vCPUs (AMD EPYC).", "phonopy, phonon spectrum and thermal properties from given force constants (32 atoms): 5 s on 4 vCPUs (AMD EPYC).", "phonopy, phonon density of states from given force constants (32 atoms): 2 s on 4 vCPUs (AMD EPYC).", "phonopy, phonon dispersion from given force constants (32 atoms): 2 s on 4 vCPUs (AMD EPYC).", "Together these used 39 vCPU-hours."]}}